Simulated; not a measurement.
{"formula": "BP", "space_group": "P6_3mc", "property": "point defect", "of": {"defect": "P on B's site"}, "method": {"name": "HSE06 supercell at one k-point, with the atoms held where r²SCAN left them after a search in PBEsol, and corrected for its size", "program": "VASP 6.6.1, with our DFT code for the band gap and the permittivities, our DFT code for the step to the valence-band top, and pydefect 0.10.1 for the correction", "known_error": "This sort of defect wasn't checked systematically, but donors' levels deeper than 0.1 eV were 0.3 eV from measured ones on average, and anion vacancies' 0.5 eV. Any check of this hybrid's levels against measurement, here or in the notes, used r²SCAN's step from the supercell's highest filled level to the valence-band top. None was repeated with the hybrid's own step, which is used here. That step is calculated in our DFT code, and is taken to be the same in VASP."}, "notes": ["Charges from +2 to −2 were calculated, in a supercell of 72 atoms whose images lie 9.6 Å apart. There, at one mean-value k-point, away from Γ, VASP relaxed 18 defect structures with PBEsol, and then, with r²SCAN, the best at each charge that the defect held. A relaxation stops, often at its first step in the second functional, once it is predicted to gain under 4 meV more in the first or 8 meV in the second, and that gain is counted. One that runs out of steps may have up to 50 meV left. The size correction (after Kumagai and Oba) uses a static permittivity of 8.6 to 9.1 by axis.", "Only the nearest neighbours are listed, so longer bonds may be left out.", "The remaining notes are on the crystal's structure and ground state.", "A real form can lie above another if it is made at high pressure or temperature. DFT can also misrank two forms, as r²SCAN puts rutile above anatase, and hcp Co above bcc.", "The gap in r²SCAN is typically 20 to 30% too narrow, by our tests."], "values": {"host_band_gap_eV": 1.71, "stable_charges": [2, 1, 0], "transition_levels": [{"charges": "+2/+1", "above_valence_band_eV": 0.81, "below_conduction_band_eV": 0.9}, {"charges": "+1/0", "above_valence_band_eV": 1.36, "below_conduction_band_eV": 0.35}]}, "structure": {"cell": {"a": 3.191, "c": 5.295}, "sites": [["B", "2b", "1/3", "2/3", 0], ["P", "2b", "1/3", "2/3", 0.3742]], "relaxed_in": "r²SCAN", "starting_structure": "a calculated one from the Materials Project"}, "ground_state": {"method": "r²SCAN", "program": "our DFT code", "energy_above_hull_meV_per_atom": 14, "magnetic_order": "none"}, "notes_on_the_results": {"notes": ["VASP then ran HSE06 on three of the defect's structures and on the perfect cell, with the atoms held. Those are the states that were stable in r²SCAN or might become so, and the hybrid hasn't tested any other charge. The valence-band top is the perfect cell's highest level, moved by HSE06's own step from its k-point to the true top, and the gap of 1.7 eV is HSE06's by our DFT code. The step from the perfect cell's highest filled level to the valence-band top is 0.58 eV, by two HSE06 runs in our DFT code on r²SCAN's structures: the perfect supercell at its one k-point, and the crystal's own cell on a k-mesh. Having only one k-point shifts that level, usually downwards through the exact exchange, and counting the step from it cancels that error.", "As the Fermi level rises through the gap, the defect's charge goes from +2 to +1, then 0. (+2/+1) lies 0.81 eV above the valence-band top and 0.90 eV below the conduction-band bottom. (+1/0) lies 1.36 eV above the valence-band top and 0.35 eV below the conduction-band bottom. No negative state was found to be stable in the gap.", "Counting from the valence-band top, the study from r²SCAN's energies, in the same gap, has (+2/+1) at 0.81 eV; (+1/0) at 1.41 eV.", "At a charge of +2, it has 4 P at 2.14 to 2.16 Å, where B had 4 P at 1.96 Å. At a charge of +1, with one unpaired electron and 67% of the atoms' spin on three P, it has 4 P at 2.14 to 2.19 Å, where B had 4 P at 1.96 Å. At a charge of 0, it has 4 P at 2.11 to 2.39 Å, where B had 4 P at 1.96 Å.", "The remaining notes are on the crystal's structure and ground state.", "The crystal lies 14 meV per atom above another structure of this formula, a measured one (COD 9008835) in space group F-43m."]}, "run_times": {"this_property": ["Our DFT code, r²SCAN single point (4 atoms, 245 k-points): 3 s on 4 vCPUs (Intel Xeon 6975P-C).", "Our DFT code, HSE06 single point with band energies (4 atoms, 405 k-points, bands at 1 k-point): 20 s on 16 vCPUs (Intel Xeon).", "Our DFT code, r²SCAN single point with band energies (4 atoms, 486 k-points, bands at 4 k-points): 3 s on 4 vCPUs (Intel Xeon 6975P-C).", "Our DFT code, r²SCAN DFPT Γ-point phonons, permittivity and Born charges with their ground state (4 atoms, 405 k-points, further k-points of its own for the field's response): 23 s on 4 vCPUs (Intel Xeon).", "pydefect, finite-size charge corrections, 18 runs: 1 to 3 s each on 4 vCPUs, summing to 38 s.", "Our DFT code, HSE06 single point of the perfect supercell for the step to the valence-band top (72 atoms, 1 k-point): 15 s on 16 vCPUs (Intel Xeon).", "Our DFT code, HSE06 single point with band edges for the step to the valence-band top (4 atoms, 405 k-points): 10 s on 16 vCPUs (Intel Xeon).", "Its runs, timed or not, include those on the perfect crystal, and the semilocal search for the defect's structures."]}}